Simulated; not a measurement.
{"formula": "Li2TlInCl6", "space_group": "R-3", "property": "orbital make-up of the electronic states", "method": {"name": "r²SCAN+rVV10, with Löwdin's projections of the states", "program": "our DFT code", "known_error": "In our tests on 61 crystals, our DFT code and VASP agreed within 0.05 eV on a centre and 1 point on a share nine times in ten, but another choice of orbitals often changes a share by 10 to 60% of itself, and typically moves a centre by 0.1 eV, or by 0.3 for an early metal's d and 0.7 for a metal's p."}, "notes": ["Our DFT code projects the states on free atoms' orbitals, made orthogonal by Löwdin's method, and our own script averages over energy, so counts and shares are approximate.", "A shell's centre is the mean energy of the middle 80% of its filled states, over all its element's atoms, and its marks are the means around their 10% and 90% points. Its count includes its share of the bonds, so a formally empty shell has one too.", "Energies are from the valence-band top, and states are counted down to −17 eV. A shell may have gaps between its marks, so its centre is a mean and needn't be a level. Weight in a distant band can pull a mark far out, and the centre too.", "The shares of the highest filled and the lowest empty state are means over any states that are degenerate with them. Those within 0.3 eV can differ, since a flatter band nearby can outweigh that state.", "The rest of the states lies in shells that aren't named, such as most elements' outer s, or in no orbital, as between the atoms. Most metals' empty p shells aren't projected on, so their neighbours' counts and shares take in part of that weight.", "These states are calculated without spin–orbit coupling, which would split In 5p and Tl 6p.", "The remaining notes are on the crystal's structure and ground state.", "Without spin–orbit coupling, the gap in r²SCAN+rVV10 of a halide of Tl or Pb is typically about 10% too narrow."], "values": {"filled_shells": {"Tl 6s": {"electrons_per_atom": 2.0, "centre_eV": -2.62, "lower_mark_eV": -4.2, "upper_mark_eV": -0.1}, "Tl 6p": {"electrons_per_atom": 0.6, "centre_eV": null, "lower_mark_eV": null, "upper_mark_eV": -1.1}, "In 5s": {"electrons_per_atom": 0.8, "centre_eV": -6.14, "lower_mark_eV": -14.4, "upper_mark_eV": -4.4}, "In 5p": {"electrons_per_atom": 1.4, "centre_eV": null, "lower_mark_eV": null, "upper_mark_eV": -2.2}, "Cl 3p": {"electrons_per_atom": 5.5, "centre_eV": -1.61, "lower_mark_eV": -3.3, "upper_mark_eV": -0.7}}, "shares_within_0.3_eV_of_the_valence_band_top_percent": {"Cl 3p": 71, "Tl 6s": 27, "the rest": 1}, "shares_within_0.3_eV_of_the_conduction_band_bottom_percent": {"In 5s": 43, "Cl 3p": 29, "Tl 6p": 17, "the rest": 11}, "shares_of_the_highest_filled_state_percent": {"Cl 3p": 73, "Tl 6s": 26, "the rest": 1}, "shares_of_the_lowest_empty_state_percent": {"In 5s": 41, "Cl 3p": 24, "Tl 6p": 19, "the rest": 16}}, "structure": {"cell": {"a": 6.372, "c": 22.523}, "sites": [["Li", "6c", 0, 0, 0.1702], ["Tl", "3a", 0, 0, 0], ["In", "3b", 0, 0, 0.5], ["Cl", "18f", -0.0029, 0.327, 0.5626]], "relaxed_in": "r²SCAN+rVV10", "starting_structure": "a calculated one from the Alexandria database"}, "ground_state": {"method": "r²SCAN+rVV10", "program": "our DFT code", "energy_above_hull_meV_per_atom": 20, "magnetic_order": "none"}, "notes_on_the_results": {"notes": ["Part of Tl 6p lies far down, among the s bands, which pull its lower mark down to −14.2 eV, and can pull its centre too, which comes out at −4.37 eV, so neither is given as a value.", "Part of In 5p lies far down, among the s bands, which pull its lower mark down to −14.0 eV, and can pull its centre too, which comes out at −7.18 eV, so neither is given as a value."]}, "run_times": {"this_property": ["Our DFT code, r²SCAN+rVV10 single point with density of states (10 atoms, 5×5×5 k-mesh, 11×11×11 k-mesh for the density of states): 15 s on 16 vCPUs (AMD EPYC)."]}}